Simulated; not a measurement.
{"material": "amorphous SiO₂/largely crystalline HfO₂ with an oxide layer of 50% Mo and 50% P", "family": "dipole layers between amorphous silica and largely crystalline hafnia", "design": {"dopant": "Mo", "codopant": "P", "share": 50}, "added_cations_1e14_per_cm2": {"Mo": 3.63, "P": 3.63}, "method": "Learned potentials made this structure. NEP89 quenched the two films, and PET-MAD relaxed them, and then, with every mass set to 25 u, melted the middle of the stack at 5000 K, held it at 3200 K for 4.5 ps, cooled it to 1400 K in 9 ps and then to 100 K, and relaxed it. r²SCAN at 500 eV (PAW, Γ point, dipole correction) then relaxed it for up to 12 steps, towards 0.12 eV/Å. Atoms tagged 0 stayed where the potentials put them, and those tagged 2 moved as one body. The undoped stacks' and crystalline oxides' values were calculated beforehand in the DFT code, with the same PAW files. A threshold shift is the vacuum step of a blank, which is the same stack with a layer of HfO₂, less this stack's. In trials with P alone, no chain of bonds joined the silica to the hafnia in 3 of 16 cells. The shift of such a cell is that of two separate faces with the oxide between them, and not of a bonded gate stack.", "check_against_measurements": "This method missed its check: for six elements, differences between mean shifts were 0.32 V off, where 0.25 was allowed and predicting no change gives 0.44. That supports a large change's direction, and not its size. The other quantities are unchecked. No measured shift was compared for Mo. No measured shift was compared for P.", "limits": "There is no silicon channel, gate metal or fixed charge, and the layer was put at the interface by hand. The potentials have no explicit long-range electrostatics. PET-MAD's energies favour large dipoles more than r²SCAN's do, so it probably exaggerates differences between layers. The slab's free faces can set its gap. The melt's height is fixed by an assumed volume for each oxide, which the added thickness mostly repeats.", "note": "This is one small glass. Its step scatters from glass to glass by 0.6 to 1.2 V, depending on the layer, so only the mean of many is a prediction. A state's shares are as the DFT code divides it among the atoms, and another division would give other shares.", "zero_of_the_shifts": "The blank only adds HfO₂ to HfO₂, which should shift nothing, yet its vacuum step lies 0.26 ± 0.05 V from that of the stack with no layer, for an unknown cause. So the zero of these shifts is unsure by about that much, and those from the blank were mostly more negative than the measured ones.", "threshold_shift_of_all_cells_V": {"mean": -0.335, "standard_error": 0.084, "cells": 124, "mean_from_the_stack_with_no_layer": -0.061}, "r2SCAN": {"vacuum_step_hafnia_less_silica_eV": -0.602, "slab_gap_eV": 1.607, "highest_filled_state_shares": {"O": 0.94, "Si": 0.0, "Hf": 0.01, "Mo": 0.01, "P": 0.04}, "lowest_empty_state_shares": {"O": 0.39, "Si": 0.02, "Hf": 0.0, "Mo": 0.59, "P": 0.0}, "threshold_shift_V": -1.321, "largest_force_left_eV_per_angstrom": 0.107, "dopants": {"Mo": {"effective_coordination_number": 3.96, "oxygen_bond_angstrom": 1.785, "share_of_its_oxygens_on_Si": 0.29, "share_of_its_oxygens_on_Hf": 0.29}, "P": {"effective_coordination_number": 3.88, "oxygen_bond_angstrom": 1.529, "share_of_its_oxygens_on_Si": 0.4, "share_of_its_oxygens_on_Hf": 0.2}}, "Si_O_Si_bridges": 43, "oxygens_on_one_Si": 11, "O_O_bonds": 0}, "structure_from_the_learned_potentials": {"cell_angstrom": [10.5, 10.5, 31.0], "elements": "O O O O O Si O Si O O O O Si O Si O Si O Si O O O O Si O Si Si Si O Si O O O Si O Si Si O Si Si O O Si O O Si O Si O O O O O O O Si Si O O O O Si O O O O O O Si O O Si O O O O Hf O Hf Hf Hf Hf O O O O O O O Hf O O O O O O Hf O Hf Hf O O O O O O Hf O O O O Hf O Hf O O O Hf O Hf O O O O Hf O O O O O Hf Hf Hf O O Hf Hf O O Hf O Hf Hf Hf O O O O O Mo O Mo O O O Mo P P O O O O O O O O O P O O P Mo O O", "tags": "111010001010100110011111111010010001111111010010001100111010000001000010112111222221212221211121221211112122112121212222221122122212111112112112111111111111111111111111111111", "positions_angstrom": [[4.619, 1.506, 10.684], [2.58, 7.902, 10.327], [5.474, 7.058, 11.021], [7.817, 4.798, 8.264], [0.093, 4.153, 12.374], [1.522, 1.25, 6.514], [5.402, 3.393, 8.007], [4.64, 0.647, 6.645], [4.017, 0.742, 15.315], [2.52, 8.545, 5.693], [4.109, 4.158, 10.096], [1.077, 5.396, 6.994], [4.669, 0.181, 9.696], [9.558, 6.74, 8.225], [8.636, 4.002, 7.108], [9.527, 1.063, 9.839], [2.249, 7.311, 11.809], [3.071, 0.876, 6.399], [10.462, 2.067, 8.867], [1.613, 8.262, 12.972], [1.217, 6.156, 11.373], [7.484, 7.04, 9.506], [4.728, 3.428, 12.513], [10.26, 5.616, 11.735], [0.278, 1.538, 12.112], [8.91, 8.416, 12.341], [1.759, 8.441, 14.631], [1.106, 8.886, 6.411], [6.937, 3.204, 13.393], [4.436, 5.568, 6.012], [0.708, 10.421, 5.951], [0.621, 3.056, 9.982], [4.964, 9.688, 6.011], [10.241, 6.297, 6.806], [1.336, 2.779, 5.908], [7.226, 1.581, 13.547], [5.119, 6.851, 12.573], [8.231, 1.156, 12.345], [3.969, 2.93, 11.176], [9.555, 0.706, 11.47], [3.527, 6.626, 12.565], [9.318, 5.217, 10.471], [2.011, 4.146, 6.54], [9.839, 9.62, 11.752], [1.316, 8.785, 8.037], [4.153, 4.334, 8.492], [2.469, 2.849, 11.732], [5.995, 3.208, 6.483], [0.04, 7.7, 6.028], [4.352, 5.691, 7.633], [9.477, 6.894, 12.398], [8.438, 8.774, 13.877], [7.597, 3.036, 6.377], [9.241, 5.176, 6.139], [3.121, 10.194, 9.603], [0.873, 2.944, 11.58], [6.568, 8.057, 10.385], [9.753, 3.099, 7.849], [7.566, 8.598, 11.518], [5.626, 4.54, 5.618], [3.855, 8.33, 7.932], [4.02, 8.399, 6.302], [4.667, 7.1, 5.566], [5.421, 1.825, 5.879], [1.115, 1.322, 8.058], [5.738, 9.45, 9.988], [2.792, 3.655, 7.893], [5.012, 0.698, 8.229], [2.661, 8.774, 8.955], [3.067, 4.83, 5.498], [5.935, 5.509, 13.09], [8.626, 5.834, 9.194], [5.605, 8.224, 13.333], [7.49, 2.826, 19.78], [2.244, 1.928, 25.5], [2.891, 5.043, 16.566], [4.163, 9.4, 21.312], [2.336, 1.148, 17.826], [7.494, 8.325, 25.073], [2.242, 5.739, 23.978], [0.493, 8.326, 25.076], [0.494, 3.075, 25.076], [7.494, 6.852, 23.685], [2.264, 10.416, 21.672], [0.493, 9.577, 23.491], [0.377, 0.15, 19.81], [0.494, 1.604, 23.686], [5.745, 7.18, 25.5], [0.494, 4.327, 23.493], [5.58, 6.544, 19.809], [9.241, 9.619, 25.447], [0.875, 7.728, 20.494], [1.555, 9.922, 15.42], [9.057, 8.278, 21.287], [9.242, 1.928, 25.499], [9.244, 2.987, 21.576], [3.994, 8.325, 25.077], [7.492, 1.603, 23.685], [5.789, 1.595, 20.065], [5.743, 5.739, 23.978], [7.567, 5.769, 20.0], [2.268, 2.744, 21.609], [5.686, 5.492, 21.747], [3.626, 7.672, 20.591], [2.243, 7.179, 25.502], [9.269, 0.303, 21.848], [5.742, 0.49, 23.975], [9.243, 7.178, 25.501], [5.753, 0.249, 21.849], [0.393, 5.375, 16.01], [3.991, 4.325, 23.494], [0.367, 9.447, 21.34], [7.493, 9.576, 23.49], [2.289, 6.414, 19.747], [3.991, 9.575, 23.492], [5.774, 2.932, 21.601], [2.241, 9.62, 25.45], [2.243, 0.49, 23.976], [0.494, 6.853, 23.686], [9.243, 0.49, 23.974], [5.743, 1.929, 25.5], [5.743, 4.371, 25.452], [0.474, 5.266, 19.839], [9.298, 5.476, 21.887], [7.493, 3.075, 25.076], [3.994, 1.603, 23.687], [3.954, 5.189, 19.826], [3.993, 6.852, 23.689], [7.491, 4.326, 23.492], [2.24, 4.37, 25.453], [7.482, 4.192, 21.33], [9.244, 5.739, 23.977], [7.497, 9.526, 21.411], [0.561, 2.603, 19.792], [7.751, 9.564, 17.77], [2.272, 1.389, 19.959], [3.966, 3.965, 21.388], [9.243, 4.368, 25.449], [4.134, 0.116, 19.8], [9.252, 1.621, 20.083], [5.744, 9.621, 25.449], [0.585, 3.963, 21.384], [9.508, 6.609, 20.198], [3.993, 3.074, 25.077], [9.262, 10.082, 15.832], [6.042, 9.548, 15.756], [9.177, 7.634, 18.444], [1.577, 6.695, 17.867], [1.645, 2.272, 15.331], [5.072, 9.7, 14.384], [5.913, 0.597, 13.398], [4.662, 5.754, 16.845], [7.53, 0.331, 19.954], [3.468, 8.923, 14.46], [8.969, 1.555, 17.783], [7.764, 0.747, 16.861], [5.622, 4.056, 13.606], [1.621, 6.01, 16.477], [2.234, 5.369, 21.781], [6.337, 1.305, 17.656], [6.695, 7.377, 18.088], [6.03, 8.288, 20.844], [5.085, 4.009, 14.973], [0.05, 8.089, 14.928], [3.996, 2.574, 19.79], [5.792, 4.805, 17.747], [2.224, 7.13, 15.497], [7.954, 8.039, 17.661], [5.373, 6.666, 15.598], [4.206, 6.95, 18.143], [9.217, 8.721, 15.219], [2.382, 0.95, 16.049], [7.67, 1.475, 15.123], [8.322, 7.765, 16.12]]}, "structure_after_r2SCAN": {"cell_angstrom": [10.5, 10.5, 31.0], "elements": "O O O O O Si O Si O O O O Si O Si O Si O Si O O O O Si O Si Si Si O Si O O O Si O Si Si O Si Si O O Si O O Si O Si O O O O O O O Si Si O O O O Si O O O O O O Si O O Si O O O O Hf O Hf Hf Hf Hf O O O O O O O Hf O O O O O O Hf O Hf Hf O O O O O O Hf O O O O Hf O Hf O O O Hf O Hf O O O O Hf O O O O O Hf Hf Hf O O Hf Hf O O Hf O Hf Hf Hf O O O O O Mo O Mo O O O Mo P P O O O O O O O O O P O O P Mo O O", "tags": "111010001010100110011111111010010001111111010010001100111010000001000010112111222221212221211121221211112122112121212222221122122212111112112112111111111111111111111111111111", "positions_angstrom": [[4.641, 1.493, 10.672], [2.62, 7.807, 10.248], [5.516, 7.009, 10.934], [7.817, 4.798, 8.264], [0.097, 4.08, 12.354], [1.522, 1.25, 6.514], [5.402, 3.393, 8.007], [4.64, 0.647, 6.645], [4.2, 0.657, 15.112], [2.52, 8.545, 5.693], [4.128, 4.146, 10.098], [1.077, 5.396, 6.994], [4.678, 0.169, 9.694], [9.558, 6.74, 8.225], [8.636, 4.002, 7.108], [9.548, 1.025, 9.772], [2.344, 7.182, 11.721], [3.071, 0.876, 6.399], [10.462, 2.067, 8.867], [1.747, 8.201, 12.826], [1.303, 6.019, 11.314], [7.496, 7.039, 9.452], [4.732, 3.351, 12.534], [10.323, 5.535, 11.676], [0.356, 1.442, 12.042], [9.008, 8.362, 12.192], [1.933, 8.346, 14.481], [1.106, 8.886, 6.411], [7.032, 3.081, 13.199], [4.436, 5.568, 6.012], [0.708, 10.421, 5.951], [0.629, 3.041, 9.978], [4.964, 9.688, 6.011], [10.241, 6.297, 6.806], [1.336, 2.779, 5.908], [7.336, 1.465, 13.421], [5.211, 6.746, 12.491], [8.325, 1.036, 12.223], [3.991, 2.91, 11.169], [9.647, 0.614, 11.372], [3.621, 6.49, 12.473], [9.354, 5.166, 10.423], [2.011, 4.146, 6.54], [9.96, 9.524, 11.565], [1.316, 8.785, 8.037], [4.153, 4.334, 8.492], [2.493, 2.818, 11.711], [5.995, 3.208, 6.483], [0.04, 7.7, 6.028], [4.352, 5.691, 7.633], [9.564, 6.846, 12.288], [8.601, 8.744, 13.728], [7.597, 3.036, 6.377], [9.241, 5.176, 6.139], [3.125, 10.176, 9.629], [0.9, 2.886, 11.57], [6.587, 8.051, 10.338], [9.753, 3.099, 7.849], [7.638, 8.586, 11.422], [5.626, 4.54, 5.618], [3.855, 8.33, 7.932], [4.02, 8.399, 6.302], [4.667, 7.1, 5.566], [5.421, 1.825, 5.879], [1.115, 1.322, 8.058], [5.742, 9.438, 9.973], [2.792, 3.655, 7.893], [5.012, 0.698, 8.229], [2.661, 8.774, 8.955], [3.067, 4.83, 5.498], [6.056, 5.388, 12.927], [8.626, 5.834, 9.194], [5.751, 8.102, 13.22], [7.823, 2.589, 19.529], [2.582, 1.645, 25.231], [3.145, 4.9, 16.289], [4.503, 9.138, 21.047], [2.582, 1.01, 17.602], [7.832, 8.043, 24.804], [2.58, 5.456, 23.709], [0.832, 8.044, 24.807], [0.832, 2.792, 24.806], [7.832, 6.57, 23.416], [2.596, 10.151, 21.415], [0.831, 9.294, 23.222], [0.709, -0.112, 19.547], [0.832, 1.321, 23.417], [6.083, 6.898, 25.23], [0.832, 4.044, 23.224], [5.876, 6.294, 19.554], [9.58, 9.337, 25.178], [1.201, 7.47, 20.225], [1.716, 9.837, 15.232], [9.383, 8.02, 21.005], [9.581, 1.645, 25.23], [9.566, 2.731, 21.336], [4.332, 8.043, 24.808], [7.831, 1.32, 23.416], [6.111, 1.342, 19.806], [6.081, 5.456, 23.708], [7.891, 5.527, 19.735], [2.594, 2.484, 21.366], [6.008, 5.234, 21.468], [3.966, 7.396, 20.356], [2.581, 6.896, 25.233], [9.604, 0.035, 21.584], [6.081, 0.207, 23.706], [9.582, 6.896, 25.232], [6.081, -0.015, 21.581], [0.671, 5.191, 15.681], [4.33, 4.042, 23.225], [0.695, 9.182, 21.073], [7.831, 9.294, 23.221], [2.61, 6.173, 19.474], [4.33, 9.293, 23.223], [6.103, 2.683, 21.338], [2.579, 9.338, 25.181], [2.581, 0.208, 23.707], [0.832, 6.571, 23.417], [9.582, 0.208, 23.705], [6.081, 1.647, 25.231], [6.081, 4.088, 25.183], [0.798, 5.01, 19.563], [9.641, 5.22, 21.605], [7.831, 2.792, 24.807], [4.332, 1.32, 23.418], [4.267, 4.922, 19.547], [4.331, 6.569, 23.42], [7.829, 4.043, 23.223], [2.578, 4.087, 25.184], [7.808, 3.943, 21.06], [9.582, 5.457, 23.708], [7.826, 9.267, 21.151], [0.88, 2.349, 19.556], [7.99, 9.399, 17.562], [2.596, 1.137, 19.752], [4.293, 3.708, 21.12], [9.581, 4.086, 25.18], [4.448, -0.148, 19.534], [9.578, 1.373, 19.852], [6.082, 9.338, 25.18], [0.904, 3.719, 21.118], [9.827, 6.355, 19.919], [4.332, 2.792, 24.808], [9.48, 9.969, 15.662], [6.198, 9.42, 15.631], [9.427, 7.455, 18.198], [1.774, 6.485, 17.622], [1.812, 2.185, 15.131], [5.231, 9.601, 14.262], [6.035, 0.482, 13.24], [4.934, 5.574, 16.595], [7.863, 0.09, 19.715], [3.626, 8.835, 14.302], [9.246, 1.394, 17.562], [8.003, 0.601, 16.693], [5.762, 3.96, 13.503], [1.861, 5.843, 16.224], [2.563, 5.112, 21.504], [6.576, 1.133, 17.519], [6.928, 7.22, 17.877], [6.359, 8.043, 20.576], [5.344, 3.935, 14.912], [0.229, 7.966, 14.764], [4.316, 2.315, 19.541], [6.103, 4.698, 17.528], [2.432, 7.024, 15.299], [8.188, 7.877, 17.459], [5.611, 6.561, 15.38], [4.409, 6.73, 17.902], [9.407, 8.613, 15.044], [2.558, 0.862, 15.839], [7.83, 1.356, 14.965], [8.509, 7.635, 15.904]]}, "run_times": ["melt and quench of 2 cells with the learned potential PET-MAD, 64 runs (174 atoms): 2,265 to 5,448 s each on 4 vCPUs (AMD EPYC, Intel Xeon).", "r²SCAN relaxation, 127 runs (174 atoms): 117 to 1,138 s each on 16 vCPUs (AMD EPYC, Intel Xeon).", "HSE06 single point, 4 runs (174 atoms): 547 to 857 s each on 16 vCPUs (AMD EPYC)."]}